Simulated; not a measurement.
{"material": "amorphous Al₁O₁.₂₉N₀.₁₄ on monolayer MoTe₂", "family": "amorphous insulators on monolayer channels", "design": {"channel": "MoTe2", "host": "Al", "guest": null, "share": 0.5, "nitrogen": 0.1}, "what": "one periodic stack of amorphous Al₁O₁.₂₉N₀.₁₄ and monolayer MoTe₂, with two interfaces", "formula": "Al71Mo12H8N11O94Te24", "method": "A stack is periodic, with one perfect trigonal prismatic sheet of 12 formula units between the two faces of a film of the insulator. The film was melted and quenched alone by the learned potential PET-MAD, with every mass set to 25 u, and four hydrogens on each face, which extra anions balance (two H₂O in an oxide). Restraints kept it within 21 Å, the anions apart, and each hydrogen on an anion near its face. That potential, with D3's dispersion, laid the sheet on the film and set the stack's height. Then r²SCAN+rVV10 relaxed its atoms for up to about eight steps at Γ, and r²SCAN at one other k-point lined up the sheet and the film's middle by the potentials at their atoms. The insulator's edges are medians over 6 cells of the glass alone, which PET-MAD quenched and r²SCAN relaxed. They are from PBE0 with 1/ε∞ of exact exchange, in one snapshot of PET-MAD's zero-point and 300 K vibrations. The sheet is cut from the 2H crystal, as r²SCAN+rVV10 relaxes that. Its edges are the free sheet's in HSE06, each moved as spin–orbit coupling moves r²SCAN's. The code is our DFT code, but for the crystal, the spin–orbit shifts and the glass's ε∞, which are VASP's.", "check_against_measurements": {"summary": "This method failed its check, against 20 barriers for holes by photoemission on MoS₂ and WS₂ of one or more layers. A change of insulator was 1.31 eV off (root mean square), where 0.5 was allowed and predicting no change gives 1.28. The values were 1.0 eV off, and the worst, one each of TiO₂ and ZnO, 2.5 eV. Three changes of channel on silica were 0.95 eV off, against 0.57. Six conduction edges by internal photoemission were from 0.4 eV too low to 1.4 eV too high. These figures are from before hydrogen was tethered to the anions in the melt. The channel's gap, which the barrier for electrons subtracts, is unchecked, as are the density, the permittivity and the bonds.", "properties": {}}, "caveats": ["The barriers rest on the dipoles of the film's faces, which the potential and the assumed amount of hydrogen set, and the standard errors leave that out. The potential feels no long-range field, and nothing keeps a film unpolarised. So a stack's barriers are for the film's middle, between faces whose own can differ by 2 eV. An insulator that is grown on a sheet may meet it quite differently, and its screening of the sheet's gap isn't included.", "A stack has a gap if r²SCAN gives it over 0.3 eV at its one k-point. The others are averaged in, and the mean is unsound if they are the majority.", "By our own rule, a cell is partly crystallised if its cations' strongest Bragg peak is over half a perfect crystal's. Glassy ones have 0.15 to 0.4 of it, and some lie between.", "The hybrid's gaps of these glasses can miss those of real films by about 2 eV either way. Silica's is 9.9 eV against a measured 8.9 (Afanas'ev and Stesmans, 2000).", "The quick quench leaves defects in some films, such as molecules of water, or silicon with under four anions."], "this_stack": {"electron_barrier_ev": 0.351, "hole_barrier_ev": 4.755, "r2scan_gap_at_one_k_point_ev": 1.431}, "mean_of_all_stacks": {"electron_barrier_ev": 1.384, "hole_barrier_ev": 3.723, "percent_with_a_gap": 100.0}, "partly_crystallised": false, "strongest_bragg_peak_of_the_cations": 0.156, "closest_pair_across_without_hydrogen": {"atoms": "Te–O", "angstrom": 3.09}, "hydrogens_on_no_anion": 0, "quench_ps": 13.8, "structure_from_learned_potential": {"lattice_angstrom": [[12.271, 0.0, 0.0], [-6.135, 10.627, 0.0], [0.0, 0.0, 26.986]], "sites_fractional": [["Mo", 0.1431, 0.6538, 0.0626], ["Te", 0.8103, 0.3201, 0.9955], ["Te", 0.8099, 0.321, 0.1281], ["Mo", 0.3109, 0.9879, 0.0619], ["Te", 0.9778, 0.6547, 0.9956], ["Te", 0.9754, 0.6543, 0.1289], ["Mo", 0.1433, 0.1544, 0.0625], ["Te", 0.8104, 0.8201, 0.9939], ["Te", 0.8062, 0.8192, 0.1255], ["Mo", 0.3118, 0.4874, 0.0637], ["Te", 0.9782, 0.1553, 0.9949], ["Te", 0.9739, 0.1514, 0.1281], ["Mo", 0.4779, 0.8207, 0.0613], ["Te", 0.1475, 0.4876, 0.9974], ["Te", 0.1426, 0.4867, 0.1294], ["Mo", 0.4773, 0.3209, 0.062], ["Te", 0.1441, 0.9884, 0.9955], ["Te", 0.144, 0.9872, 0.1281], ["Mo", 0.6418, 0.6519, 0.0598], ["Te", 0.3096, 0.321, 0.9966], ["Te", 0.3105, 0.3196, 0.1297], ["Mo", 0.8086, 0.9874, 0.06], ["Te", 0.4744, 0.6519, 0.9944], ["Te", 0.4802, 0.6558, 0.1282], ["Mo", 0.6435, 0.1531, 0.0614], ["Te", 0.3094, 0.8199, 0.9953], ["Te", 0.3115, 0.821, 0.1282], ["Mo", 0.8103, 0.488, 0.0615], ["Te", 0.4764, 0.1539, 0.9953], ["Te", 0.478, 0.1543, 0.1284], ["Mo", 0.9767, 0.8208, 0.0616], ["Te", 0.6429, 0.4848, 0.9939], ["Te", 0.6444, 0.4887, 0.1277], ["Mo", 0.9772, 0.3204, 0.0623], ["Te", 0.6419, 0.9868, 0.9935], ["Te", 0.6444, 0.9874, 0.1277], ["O", 0.4666, 0.8374, 0.8096], ["O", 0.7927, 0.568, 0.7583], ["O", 0.5857, 0.7664, 0.3705], ["O", 0.7454, 0.4919, 0.5965], ["O", 0.5927, 0.9927, 0.5819], ["Al", 0.4509, 0.5616, 0.7611], ["Al", 0.4369, 0.29, 0.7396], ["Al", 0.7674, 0.0763, 0.7193], ["Al", 0.9088, 0.7278, 0.4555], ["O", 0.0595, 0.4164, 0.8166], ["O", 0.0468, 0.0902, 0.4373], ["Al", 0.1124, 0.4215, 0.6294], ["O", 0.563, 0.3503, 0.523], ["O", 0.1153, 0.3861, 0.6936], ["Al", 0.1602, 0.2682, 0.2887], ["O", 0.942, 0.5709, 0.8165], ["O", 0.3106, 0.5105, 0.5194], ["Al", 0.7079, 0.4164, 0.4064], ["O", 0.8456, 0.1615, 0.5443], ["O", 0.7697, 0.4766, 0.3442], ["O", 0.1616, 0.5706, 0.4155], ["O", 0.255, 0.8435, 0.4471], ["N", 0.5598, 0.2634, 0.3005], ["Al", 0.1134, 0.771, 0.5262], ["Al", 0.7169, 0.7779, 0.5185], ["O", 0.3564, 0.3077, 0.6858], ["O", 0.6618, 0.8037, 0.5728], ["O", 0.9023, 0.7558, 0.6215], ["Al", 0.4029, 0.2171, 0.5255], ["O", 0.1744, 0.9844, 0.386], ["O", 0.4043, 0.2346, 0.8012], ["O", 0.4612, 0.8644, 0.4264], ["O", 0.8519, 0.4004, 0.4178], ["O", 0.6257, 0.083, 0.7127], ["O", 0.1055, 0.1773, 0.3445], ["O", 0.4684, 0.4594, 0.3097], ["O", 0.6204, 0.6879, 0.7583], ["O", 0.9923, 0.4945, 0.7376], ["Al", 0.4017, 0.0984, 0.8245], ["Al", 0.3875, 0.5516, 0.3079], ["O", 0.5247, 0.671, 0.2759], ["N", 0.7539, 0.308, 0.7967], ["Al", 0.5361, 0.8291, 0.5777], ["O", 0.7859, 0.2326, 0.3352], ["O", 0.6008, 0.0363, 0.3626], ["O", 0.6675, 0.5081, 0.2475], ["Al", 0.6296, 0.2091, 0.7461], ["O", 0.2731, 0.6535, 0.7384], ["O", 0.592, 0.6254, 0.4946], ["Al", 0.9105, 0.3631, 0.3646], ["Al", 0.789, 0.5957, 0.6435], ["Al", 0.0351, 0.7305, 0.6344], ["O", 0.8355, 0.4306, 0.2494], ["O", 0.0407, 0.3441, 0.3751], ["Al", 0.9164, 0.3448, 0.7745], ["Al", 0.8865, 0.9748, 0.4301], ["Al", 0.3301, 0.429, 0.5671], ["O", 0.4086, 0.3712, 0.888], ["N", 0.2087, 0.699, 0.8352], ["Al", 0.2254, 0.9074, 0.7093], ["O", 0.3759, 0.6042, 0.4368], ["Al", 0.6526, 0.8062, 0.3124], ["O", 0.3031, 0.2802, 0.5399], ["Al", 0.6241, 0.9233, 0.8375], ["Al", 0.6449, 0.1778, 0.8422], ["O", 0.2671, 0.9624, 0.8359], ["O", 0.4184, 0.5689, 0.6958], ["O", 0.5056, 0.4539, 0.7547], ["Al", 0.4422, 0.2367, 0.4179], ["N", 0.7821, 0.551, 0.4592], ["Al", 0.9587, 0.6226, 0.7462], ["O", 0.0693, 0.855, 0.4754], ["Al", 0.2142, 0.1566, 0.6815], ["Al", 0.0581, 0.5509, 0.8456], ["O", 0.329, 0.6354, 0.3439], ["O", 0.6457, 0.814, 0.8687], ["O", 0.55, 0.4038, 0.4261], ["Al", 0.0197, 0.8574, 0.3739], ["O", 0.2463, 0.0583, 0.7149], ["O", 0.9198, 0.9833, 0.5909], ["Al", 0.8948, 0.4908, 0.4735], ["Al", 0.1607, 0.5061, 0.3517], ["O", 0.6699, 0.0653, 0.8666], ["Al", 0.2129, 0.9682, 0.4472], ["O", 0.9298, 0.6254, 0.6795], ["O", 0.0999, 0.7816, 0.7507], ["O", 0.0683, 0.1419, 0.5276], ["O", 0.4965, 0.0227, 0.4913], ["O", 0.0223, 0.5145, 0.907], ["O", 0.7417, 0.9648, 0.3012], ["O", 0.5634, 0.2832, 0.717], ["O", 0.0362, 0.6368, 0.4831], ["Al", 0.4715, 0.4755, 0.6642], ["N", 0.3448, 0.543, 0.8099], ["Al", 0.1968, 0.1026, 0.3401], ["Al", 0.5027, 0.9405, 0.7521], ["Al", 0.776, 0.4688, 0.8114], ["Al", 0.9416, 0.3372, 0.5393], ["Al", 0.6204, 0.4941, 0.4805], ["O", 0.8297, 0.3844, 0.5225], ["Al", 0.9073, 0.8099, 0.2772], ["Al", 0.3726, 0.6858, 0.6794], ["O", 0.2255, 0.4306, 0.3042], ["Al", 0.1644, 0.1967, 0.5796], ["O", 0.9411, 0.6793, 0.2813], ["O", 0.0454, 0.2286, 0.2449], ["Al", 0.9354, 0.5947, 0.337], ["O", 0.5088, 0.8186, 0.7103], ["Al", 0.6115, 0.587, 0.2793], ["N", 0.5728, 0.2042, 0.4097], ["Al", 0.7564, 0.0707, 0.3454], ["Al", 0.44, 0.729, 0.3924], ["O", 0.6801, 0.9583, 0.7731], ["O", 0.1865, 0.3232, 0.442], ["Al", 0.6615, 0.5724, 0.7412], ["Al", 0.1963, 0.4018, 0.8061], ["O", 0.0722, 0.6741, 0.5811], ["O", 0.4687, 0.7769, 0.5165], ["Al", 0.1363, 0.5374, 0.7087], ["O", 0.4071, 0.7655, 0.618], ["O", 0.6524, 0.46, 0.8427], ["O", 0.8544, 0.7663, 0.5194], ["Al", 0.0491, 0.2142, 0.3977], ["O", 0.3516, 0.2153, 0.3653], ["Al", 0.9012, 0.0576, 0.535], ["O", 0.205, 0.1086, 0.6179], ["Al", 0.2419, 0.7324, 0.6045], ["Al", 0.6142, 0.1872, 0.3438], ["O", 0.5232, 0.2015, 0.8695], ["N", 0.9002, 0.2068, 0.746], ["Al", 0.3853, 0.8514, 0.4866], ["Al", 0.1807, 0.1932, 0.4745], ["O", 0.1666, 0.2754, 0.7707], ["O", 0.46, 0.4918, 0.6018], ["Al", 0.5413, 0.0377, 0.4233], ["O", 0.1051, 0.9022, 0.5625], ["Al", 0.7017, 0.3687, 0.5589], ["O", 0.6545, 0.2132, 0.5792], ["Al", 0.8968, 0.0246, 0.6531], ["O", 0.2683, 0.2067, 0.2823], ["Al", 0.1241, 0.6915, 0.4257], ["Al", 0.5048, 0.3363, 0.8531], ["Al", 0.4285, 0.2934, 0.3084], ["O", 0.7891, 0.9301, 0.699], ["O", 0.6482, 0.5626, 0.6757], ["O", 0.5261, 0.088, 0.7918], ["O", 0.0164, 0.5078, 0.3316], ["O", 0.1878, 0.3417, 0.6015], ["O", 0.7483, 0.7353, 0.2982], ["Al", 0.9446, 0.8548, 0.571], ["Al", 0.0516, 0.2417, 0.7261], ["O", 0.9376, 0.874, 0.2189], ["O", 0.0534, 0.4092, 0.4944], ["N", 0.311, 0.1417, 0.4676], ["Al", 0.1988, 0.4727, 0.462], ["O", 0.8648, 0.0846, 0.3939], ["Al", 0.2397, 0.9876, 0.6002], ["Al", 0.7419, 0.1343, 0.5969], ["N", 0.0057, 0.7058, 0.3884], ["O", 0.2792, 0.8169, 0.5413], ["Al", 0.5235, 0.0738, 0.5539], ["O", 0.3896, 0.0932, 0.5677], ["O", 0.8895, 0.8377, 0.4133], ["O", 0.8093, 0.941, 0.4897], ["N", 0.1982, 0.5927, 0.6457], ["O", 0.3385, 0.9002, 0.7469], ["O", 0.8122, 0.1063, 0.6474], ["O", 0.053, 0.1306, 0.6805], ["Al", 0.651, 0.8308, 0.7329], ["O", 0.0214, 0.9225, 0.3169], ["Al", 0.3342, 0.6842, 0.8018], ["Al", 0.6995, 0.4054, 0.2797], ["O", 0.969, 0.359, 0.6014], ["N", 0.2073, 0.8576, 0.6445], ["Al", 0.449, 0.6335, 0.4931], ["Al", 0.2216, 0.8344, 0.7985], ["H", 0.8749, 0.3809, 0.2541], ["H", 0.9751, 0.1442, 0.2442], ["H", 0.018, 0.9496, 0.2166], ["H", 0.9124, 0.6181, 0.2541], ["H", 0.967, 0.4281, 0.9158], ["H", 0.4292, 0.4577, 0.8863], ["H", 0.2436, 0.7383, 0.8691], ["H", 0.7234, 0.8358, 0.8849]]}, "structure_after_r2scan": {"lattice_angstrom": [[12.271, 0.0, 0.0], [-6.135, 10.627, 0.0], [0.0, 0.0, 26.986]], "sites_fractional": [["Mo", 0.097, 0.5927, 0.0628], ["Te", 0.7646, 0.2582, 0.9952], ["Te", 0.7631, 0.2567, 0.1297], ["Mo", 0.2675, 0.9235, 0.0617], ["Te", 0.93, 0.5937, 0.9967], ["Te", 0.9301, 0.5913, 0.1301], ["Mo", 0.0977, 0.0925, 0.063], ["Te", 0.764, 0.7568, 0.9956], ["Te", 0.7602, 0.7542, 0.13], ["Mo", 0.2671, 0.4225, 0.0634], ["Te", 0.9299, 0.0899, 0.996], ["Te", 0.9285, 0.0895, 0.1289], ["Mo", 0.429, 0.7549, 0.0624], ["Te", 0.0995, 0.4228, 0.9988], ["Te", 0.0974, 0.4238, 0.129], ["Mo", 0.4283, 0.2539, 0.0617], ["Te", 0.097, 0.9241, 0.9968], ["Te", 0.1012, 0.9247, 0.1278], ["Mo", 0.5969, 0.5902, 0.0619], ["Te", 0.2625, 0.2556, 0.9955], ["Te", 0.2654, 0.2563, 0.1301], ["Mo", 0.7635, 0.9217, 0.0626], ["Te", 0.4301, 0.589, 0.9956], ["Te", 0.4321, 0.5902, 0.1296], ["Mo", 0.5978, 0.0918, 0.0619], ["Te", 0.2635, 0.7554, 0.9951], ["Te", 0.2646, 0.7573, 0.1293], ["Mo", 0.7656, 0.4239, 0.0628], ["Te", 0.4311, 0.0894, 0.9945], ["Te", 0.4313, 0.0901, 0.1289], ["Mo", 0.9282, 0.7571, 0.0636], ["Te", 0.5978, 0.4223, 0.9959], ["Te", 0.5957, 0.4217, 0.128], ["Mo", 0.9279, 0.2552, 0.0629], ["Te", 0.5968, 0.9228, 0.996], ["Te", 0.5965, 0.9235, 0.1286], ["O", 0.4761, 0.8494, 0.8103], ["O", 0.8026, 0.5797, 0.759], ["O", 0.5922, 0.767, 0.3697], ["O", 0.7546, 0.5015, 0.5973], ["O", 0.6012, 0.0019, 0.5825], ["Al", 0.4624, 0.5763, 0.7616], ["Al", 0.4481, 0.3041, 0.7406], ["Al", 0.7755, 0.0897, 0.7201], ["Al", 0.9263, 0.7484, 0.4578], ["O", 0.0735, 0.4298, 0.8159], ["O", 0.0548, 0.1032, 0.4366], ["Al", 0.1203, 0.434, 0.6299], ["O", 0.573, 0.3637, 0.5225], ["O", 0.1229, 0.3975, 0.6936], ["Al", 0.1672, 0.2778, 0.2868], ["O", 0.9536, 0.585, 0.8164], ["O", 0.3123, 0.5188, 0.5206], ["Al", 0.7438, 0.4731, 0.4025], ["O", 0.8546, 0.1743, 0.5437], ["O", 0.7915, 0.514, 0.3401], ["O", 0.1735, 0.5876, 0.4147], ["O", 0.2704, 0.8627, 0.4465], ["N", 0.5735, 0.284, 0.3066], ["Al", 0.1255, 0.7863, 0.5261], ["Al", 0.7267, 0.7895, 0.5185], ["O", 0.3662, 0.3193, 0.6865], ["O", 0.6734, 0.8164, 0.573], ["O", 0.9116, 0.7669, 0.6217], ["Al", 0.4116, 0.2306, 0.526], ["O", 0.1872, 0.004, 0.3848], ["O", 0.4147, 0.2467, 0.8015], ["O", 0.4634, 0.8578, 0.4271], ["O", 0.8588, 0.4202, 0.4142], ["O", 0.6342, 0.0963, 0.7131], ["O", 0.1162, 0.1959, 0.3449], ["O", 0.4767, 0.4754, 0.3076], ["O", 0.6315, 0.7015, 0.758], ["O", 0.9995, 0.5042, 0.7376], ["Al", 0.4118, 0.1112, 0.8261], ["Al", 0.3937, 0.5632, 0.3041], ["O", 0.531, 0.6847, 0.2736], ["N", 0.7641, 0.3208, 0.7983], ["Al", 0.5451, 0.8378, 0.5783], ["O", 0.7889, 0.2424, 0.3377], ["O", 0.6099, 0.0389, 0.3635], ["O", 0.6731, 0.5178, 0.2458], ["Al", 0.6398, 0.2224, 0.7477], ["O", 0.2811, 0.6668, 0.7388], ["O", 0.602, 0.6353, 0.4946], ["Al", 0.9177, 0.3798, 0.3609], ["Al", 0.799, 0.6068, 0.644], ["Al", 0.0447, 0.7409, 0.6344], ["O", 0.8467, 0.4383, 0.2543], ["O", 0.0464, 0.359, 0.3747], ["Al", 0.9261, 0.3563, 0.776], ["Al", 0.8955, 0.9865, 0.4293], ["Al", 0.3372, 0.4414, 0.569], ["O", 0.4049, 0.3776, 0.884], ["N", 0.2174, 0.7106, 0.8368], ["Al", 0.2346, 0.917, 0.7097], ["O", 0.3815, 0.6036, 0.437], ["Al", 0.6587, 0.8158, 0.3114], ["O", 0.3153, 0.2951, 0.5429], ["Al", 0.6342, 0.9353, 0.8382], ["Al", 0.6555, 0.1917, 0.8448], ["O", 0.2765, 0.9752, 0.8362], ["O", 0.428, 0.5822, 0.6962], ["O", 0.5157, 0.4679, 0.7536], ["Al", 0.4535, 0.2497, 0.4178], ["N", 0.8031, 0.5758, 0.4595], ["Al", 0.9682, 0.6333, 0.7472], ["O", 0.0858, 0.8752, 0.4754], ["Al", 0.2233, 0.1687, 0.682], ["Al", 0.0655, 0.5599, 0.8468], ["O", 0.3369, 0.6433, 0.3431], ["O", 0.6646, 0.8255, 0.8629], ["O", 0.5786, 0.4161, 0.4244], ["Al", 0.0327, 0.8749, 0.3718], ["O", 0.2509, 0.0658, 0.7141], ["O", 0.9303, 0.9981, 0.5914], ["Al", 0.9181, 0.5021, 0.4724], ["Al", 0.1691, 0.5174, 0.3498], ["O", 0.6782, 0.076, 0.8673], ["Al", 0.229, 0.9877, 0.4461], ["O", 0.9398, 0.6372, 0.6798], ["O", 0.1097, 0.7922, 0.751], ["O", 0.0778, 0.1559, 0.5276], ["O", 0.5078, 0.0219, 0.4922], ["O", 0.9962, 0.4967, 0.9023], ["O", 0.7498, 0.9744, 0.3022], ["O", 0.5732, 0.2951, 0.7175], ["O", 0.0491, 0.6586, 0.4805], ["Al", 0.4818, 0.4887, 0.6654], ["N", 0.3554, 0.557, 0.8095], ["Al", 0.2125, 0.1277, 0.3422], ["Al", 0.5132, 0.954, 0.7536], ["Al", 0.7869, 0.4825, 0.8133], ["Al", 0.946, 0.3496, 0.5382], ["Al", 0.6381, 0.5079, 0.4802], ["O", 0.835, 0.397, 0.521], ["Al", 0.9124, 0.8318, 0.2747], ["Al", 0.3809, 0.6982, 0.6804], ["O", 0.2312, 0.4415, 0.3014], ["Al", 0.1735, 0.2087, 0.58], ["O", 0.9559, 0.7049, 0.2746], ["O", 0.0485, 0.2305, 0.2447], ["Al", 0.9585, 0.6207, 0.3295], ["O", 0.5176, 0.8308, 0.7111], ["Al", 0.6186, 0.6007, 0.2756], ["N", 0.5413, 0.1731, 0.4093], ["Al", 0.7649, 0.0822, 0.3454], ["Al", 0.4467, 0.7276, 0.3921], ["O", 0.6874, 0.9723, 0.773], ["O", 0.1851, 0.335, 0.444], ["Al", 0.6727, 0.5858, 0.7418], ["Al", 0.2099, 0.4129, 0.8074], ["O", 0.0809, 0.6863, 0.5804], ["O", 0.4752, 0.7802, 0.5177], ["Al", 0.1446, 0.5488, 0.7095], ["O", 0.4164, 0.7764, 0.6187], ["O", 0.66, 0.4717, 0.8427], ["O", 0.8674, 0.7834, 0.5203], ["Al", 0.0527, 0.2269, 0.3973], ["O", 0.3616, 0.2459, 0.368], ["Al", 0.9103, 0.0697, 0.5346], ["O", 0.2151, 0.1213, 0.6182], ["Al", 0.251, 0.7431, 0.6047], ["Al", 0.615, 0.1918, 0.348], ["O", 0.5324, 0.2147, 0.8707], ["N", 0.9096, 0.2189, 0.7466], ["Al", 0.3931, 0.8556, 0.4874], ["Al", 0.1869, 0.2054, 0.4737], ["O", 0.1784, 0.2876, 0.7706], ["O", 0.4686, 0.5076, 0.6031], ["Al", 0.535, 0.0269, 0.4218], ["O", 0.115, 0.9146, 0.5636], ["Al", 0.7097, 0.3795, 0.5589], ["O", 0.6625, 0.2229, 0.5781], ["Al", 0.9062, 0.0397, 0.6536], ["O", 0.2796, 0.22, 0.2838], ["Al", 0.14, 0.7125, 0.423], ["Al", 0.5124, 0.3488, 0.8546], ["Al", 0.4399, 0.3121, 0.3098], ["O", 0.7978, 0.9446, 0.6991], ["O", 0.6588, 0.5751, 0.676], ["O", 0.5369, 0.1014, 0.7931], ["O", 0.0304, 0.5251, 0.3295], ["O", 0.194, 0.3522, 0.6024], ["O", 0.7539, 0.7458, 0.2963], ["Al", 0.9553, 0.8693, 0.5724], ["Al", 0.0616, 0.2544, 0.7269], ["O", 0.9273, 0.906, 0.2192], ["O", 0.0486, 0.4334, 0.4898], ["N", 0.3186, 0.1601, 0.4682], ["Al", 0.2032, 0.4869, 0.4609], ["O", 0.8744, 0.098, 0.3939], ["Al", 0.2499, 0.0002, 0.6013], ["Al", 0.7488, 0.1436, 0.5965], ["N", 0.0278, 0.7269, 0.383], ["O", 0.2881, 0.8243, 0.5409], ["Al", 0.5316, 0.0812, 0.5529], ["O", 0.3985, 0.1031, 0.5665], ["O", 0.9037, 0.8516, 0.4137], ["O", 0.8177, 0.9529, 0.4893], ["N", 0.2068, 0.6046, 0.6462], ["O", 0.3486, 0.9129, 0.7478], ["O", 0.8224, 0.1215, 0.647], ["O", 0.0621, 0.143, 0.6809], ["Al", 0.6607, 0.8445, 0.7335], ["O", 0.0242, 0.9369, 0.3162], ["Al", 0.3428, 0.6967, 0.8026], ["Al", 0.7097, 0.4215, 0.2801], ["O", 0.9804, 0.3758, 0.5994], ["N", 0.2181, 0.8678, 0.6443], ["Al", 0.4547, 0.6375, 0.4937], ["Al", 0.2297, 0.8464, 0.7997], ["H", 0.865, 0.3755, 0.2426], ["H", 0.991, 0.1441, 0.2367], ["H", 0.0109, 0.975, 0.2135], ["H", 0.9241, 0.6452, 0.2471], ["H", 0.0126, 0.4358, 0.9178], ["H", 0.434, 0.4607, 0.8969], ["H", 0.2538, 0.7507, 0.8705], ["H", 0.7213, 0.8398, 0.8896]]}, "definitions": "The barrier for holes is the channel's valence edge less the insulator's, and that for electrons is the insulator's conduction edge less the channel's. By our own rule, the glass's valence edge passes over one filled level for every 20 anions, which in oxides usually puts it 0.2 to 0.7 eV under the highest, and with nitrogen can put it further. Its conduction edge passes over up to as many empty levels that are spread over fewer than ten atoms.", "run_times": ["r²SCAN and HSE06 on the channel in our DFT code, 2 runs (3 to 12 atoms): 17 to 235 s each on 16 vCPUs (AMD EPYC, Intel Xeon).", "melt, quench and vibrations of the glass with PET-MAD, 6 runs (124 atoms): 1,336 to 3,092 s each on 4 vCPUs (AMD EPYC, Intel Xeon).", "r²SCAN relaxation of the glass in our DFT code, 6 runs (124 atoms): 96 to 401 s each on 16 vCPUs (AMD EPYC, Intel Xeon).", "levels of the glass in our DFT code, once with HSE06 and twice with dielectric-dependent PBE0, 6 runs (124 atoms): 102 to 258 s each on 16 vCPUs (AMD EPYC, Intel Xeon).", "melt and quench of the film with PET-MAD, 16 runs (184 atoms): 1,417 to 3,741 s each on 4 vCPUs (AMD EPYC, Intel Xeon).", "relaxation of the sheet on the film with PET-MAD and D3, 16 runs (220 atoms): 373 to 1,086 s each on 4 vCPUs (AMD EPYC, Intel Xeon).", "r²SCAN+rVV10 relaxation of the stack in our DFT code, 16 runs (220 atoms): 95 to 338 s each on 16 vCPUs (AMD EPYC, Intel Xeon)."]}